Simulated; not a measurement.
{"formula": "Y2MnInC", "space_group": "P4/mmm", "property": "magnetic moments under pressure", "method": {"name": "r²SCAN, from cells of slightly less and more volume with the shape and atoms relaxed, at 0 K", "program": "dft", "known_error": "In our tests of r²SCAN on three strongly magnetic metals, the net moment's fall with pressure was within 12% of the measured one in two of them, but three times too small in YFe₂, and in 29 crystals whose d ln m/d ln V was 1 or more, another meta-GGA found no magnetic order in half, and typically differed by a factor of two in the rest."}, "notes": ["The remaining notes are on the crystal's structure and ground state.", "r²SCAN can give a metal moments that are too large, or that the real one lacks, and can choose the wrong order."], "structure": {"cell": {"a": 5, "c": 4.038}, "sites": [["Y", "2e", 0, 0.5, 0.5], ["Mn", "1a", 0, 0, 0], ["In", "1c", 0.5, 0.5, 0], ["C", "1b", 0, 0, 0.5]], "relaxed_in": "r²SCAN", "starting_structure": "a calculated one from the Alexandria database"}, "values": {"log_moment_slope_with_log_volume": 0.56, "hydrostatic_bulk_modulus_GPa": 87.4}, "ground_state": {"method": "r²SCAN", "program": "dft", "energy_above_hull_meV_per_atom": 0, "magnetic_order": "antiferromagnetic"}, "notes_on_the_results": {"notes": ["With 2% less and more volume (steps of 0.02 in ln V), and the shape and atoms relaxed, in the same magnetic order, the pressure changes by +1.82 and −1.68 GPa, which is a bulk modulus of 87.4 GPa. Each 1% of volume changes a by 0.34% and c by 0.31%.", "The integral of the spin density's size, which is 0.87 μB per atom, changes by −1.15% when squeezed and by +1.09% when stretched, so d ln m/d ln V is 0.56."]}, "run_times": {"this_property": ["r²SCAN relaxation in a fixed cell, 5 runs (10 atoms, 432 k-points, spin-polarised, 1 step): 13 to 19 s each on 16 vCPUs (Intel Xeon), summing to 78 s."]}}